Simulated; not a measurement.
{"formula": "Nb2Ru4Zn3", "space_group": "P-3m1", "property": "plasma frequency and Fermi velocity", "method": {"name": "r²SCAN", "program": "The DFT code and BoltzTraP2 26.3.1", "known_error": "In our tests on 28 metals, its plasma frequencies missed the measured ones by 13% in the median and were mostly too high, most of all in the magnets Fe and FeSn, at 1.7 and 2.6 times the measured."}, "notes": ["BoltzTraP2 interpolated the bands from 493 irreducible k-points. The sums over the Fermi surface are at 300 K, without spin–orbit coupling. The plasma frequency is Drude's, unscreened. All electrons are taken to have one mean free path λ, which isn't calculated. Correlations that make electrons heavier are left out."], "structure": {"cell": {"a": 4.33, "c": 8.024}, "sites": [["Nb", "2d", "1/3", "2/3", 0.2168], ["Ru", "2c", 0, 0, 0.3422], ["Ru", "2d", "1/3", "2/3", 0.8915], ["Zn", "1a", 0, 0, 0], ["Zn", "2d", "1/3", "2/3", 0.559]], "relaxed_in": "r²SCAN", "starting_structure": "a calculated one from the Alexandria database"}, "values": {"plasma_frequency_eV": 2.63, "rms_fermi_velocity_1e5_m_per_s": 3.34, "resistivity_times_mean_free_path_1e-16_ohm_m2": 25.9, "lowest_plasma_frequency_eV": 2.09, "highest_plasma_frequency_eV": 3.47, "resistivity_times_mean_free_path_along_best_axis_1e-16_ohm_m2": 15.7, "resistivity_times_mean_free_path_along_worst_axis_1e-16_ohm_m2": 38.4}, "ground_state": {"method": "r²SCAN", "program": "dft", "energy_above_hull_meV_per_atom": 27, "magnetic_order": "none"}, "notes_on_the_results": {"notes": ["The plasma frequency is 2.09 eV in the ab plane and 3.47 along c, with a root mean square of 2.63. On their own k-mesh, these sums have 0.34 states per eV and atom at the Fermi level.", "The resistivity times λ is 38.4 × 10⁻¹⁶ Ω m² in the ab plane and 15.7 along c, with a harmonic mean of 25.9."]}, "run_times": {"this_property": ["r²SCAN single point with band energies (9 atoms, 405 k-points, bands at 76 k-points): 16 s on 4 vCPUs (AMD EPYC).", "r²SCAN single point with band energies, 4 runs (9 atoms, 405 k-points): from 9 s (bands at 192 k-points) to 12 s (bands at 493 k-points) on 16 vCPUs (AMD EPYC), summing to 42 s.", "BoltzTraP2, band interpolation and Boltzmann transport, 3 runs (9 atoms, 5 bands): from 3 s (76 irreducible k-points) to 4 s (493 irreducible k-points) on 4 vCPUs (AMD EPYC), summing to 10 s.", "Together these used 13 vCPU-minutes."]}}